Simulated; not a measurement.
{"formula": "Ni0.5Zn0.5TiO3", "space_group": "R-3", "property": "random alloy", "of": {"alloy": "Ni1-xZnxTiO3", "x": 0.5}, "method": {"name": "r²SCAN+U (U = 2.4 eV on Ni and 1.4 eV on Ti) on a special quasirandom cell of 80 atoms, at 0 K and without the entropy of mixing; the gap is HSE06's without spin–orbit coupling, from that cell's highest filled level to its lowest empty one", "program": "The DFT code, and icet 4.0 for the arrangement", "known_error": "In our tests on 44 magnetic insulators of 3d metals, HSE06 missed the measured gap, mostly an edge of absorption, by 0.7 eV on average, and was usually too wide."}, "notes": ["The gap is that of one small arrangement, whose outermost levels may lie on a few atoms, so it can differ in a larger cell.", "r²SCAN+U can choose the wrong magnetic order for an end member, or give one to a crystal that really has none.", "The distances are means over each shared site's 6 nearest atoms.", "The formation energy is relative to Ni's fitted energy, hcp Zn, Ti's fitted energy and O₂'s fitted energy.", "The TiO₂ on the hull lies 8 meV per atom below its usual form, which is in space group P4_2/mnm (COD 9001681)."], "values": {"band_gap_eV": 4.36, "mixing_energy_meV_per_atom": 0.8, "interaction_parameter_eV_per_shared_site": 0.015, "formation_energy_eV_per_atom": -2.573, "net_spin_moment_μB_per_atom": 0.0, "mean_sizes_of_spin_moments_in_atomic_spheres_μB": {"Ni": 1.7}, "density_g_per_cm3": 5.13, "volume_Å3_per_atom": 10.23, "volume_above_vegards_law_percent": 0.0, "mean_nearest_neighbour_distances_Å": {"Ni–O": 2.08, "Zn–O": 2.12}}, "structure": {"cell": {"a": 5.061, "c": 13.829}, "sites": [[{"Ni": 0.5, "Zn": 0.5}, "6c", 0, 0, 0.1444], ["Ti", "6c", 0, 0, 0.3548], ["O", "18f", 0.018, 0.7028, 0.2538]], "relaxed_in": "r²SCAN+U", "starting_structure": "one between the relaxed NiTiO3 and ZnTiO3, both begun in the structure of NiTiO3, which is a measured one from the Crystallography Open Database"}, "ground_state": {"method": "r²SCAN+U", "program": "dft", "energy_above_hull_meV_per_atom": 20}, "notes_on_the_results": {"notes": ["Among measured and predicted phases the hull is of ZnNiTiO4 (P4_122) and TiO2 (I4_1/amd), and lies 19 meV per atom below the end members in this structure, from which the mixing energy is taken.", "The cell's spins were started in the antiferromagnetic order that was found for NiTiO3. No other start was tried, so a lower state may exist, and a real alloy's spins may be disordered. The mixing energy is taken from each end member's own lowest state, which for ZnTiO3 has no moments.", "The structure is the supercell's average, in NiTiO3's symmetry, and the atoms lie up to 0.07 Å from its sites. A learned potential took the relaxation's first steps, and DFT finished it."]}, "run_times": {"this_property": ["r²SCAN+U single point, 8 runs: from 5 s (10 atoms, 98 k-points, spin-polarised) to 11 s (20 atoms, 49 k-points, spin-polarised, light settings) on 4 vCPUs, summing to 67 s.", "r²SCAN+U single point, 7 runs (spin-polarised): from 6 s (20 atoms, 64 k-points, light settings) to 9 s (10 atoms, 8×8×8 k-mesh) on 16 vCPUs, summing to 54 s.", "r²SCAN+U relaxation (10 atoms, 98 k-points, spin-polarised, 7 steps): 17 s on 4 vCPUs (Intel Xeon Platinum 8488C).", "r²SCAN+U single point with band energies (20 atoms, 256 k-points, bands at 46 k-points, spin-polarised): 12 s on 16 vCPUs (AMD EPYC).", "r²SCAN+U single point with band energies, 2 runs (20 atoms, 256 k-points, spin-polarised): 3 s (bands at 31 k-points) and 3 s (bands at 30 k-points) on one H100 GPU.", "The learned potential PET-MAD, first guess at the structure, which DFT may not use (10 atoms): 7 s on 4 vCPUs (AMD EPYC).", "r²SCAN+U single point, 2 runs (10 atoms): 12 s (98 k-points, spin-polarised) and 14 s (432 k-points) on 4 vCPUs (Intel Xeon).", "r²SCAN+U single point (80 atoms, 48 k-points, spin-polarised): 6.8 min on 16 vCPUs (Intel Xeon).", "r²SCAN+U relaxation (10 atoms, 98 k-points, 6 steps): 14 s on 4 vCPUs (Intel Xeon).", "r²SCAN+U relaxation (80 atoms, 3×3×3 k-mesh, spin-polarised, 5 steps): 4.6 min on 16 vCPUs (Intel Xeon).", "r²SCAN+U single point with band energies, 3 runs (10 atoms, 432 k-points): from 15 s (bands at 91 k-points) to 20 s (bands at 45 k-points) on 4 vCPUs (Intel Xeon), summing to 53 s.", "r²SCAN+U single point with band energies, 3 runs (80 atoms, 48 k-points, spin-polarised): from 5.1 min (bands at 15 k-points) to 5.8 min (bands at 7 k-points) on 16 vCPUs (Intel Xeon), summing to 16 min.", "The learned potential PET-OMat, relaxations of the shaken end members, with the choice of their supercell (80 atoms): 31 s on 4 vCPUs (AMD EPYC).", "icet and the learned potential PET-OMat, search for a special quasirandom structure, and its relaxation to start DFT from (80 atoms): 26 s on 4 vCPUs (AMD EPYC).", "HSE06 single point with band energies (80 atoms, 8 k-points, bands at 3 k-points, spin-polarised): 3.1 min on 32 vCPUs (AMD EPYC).", "Together these used 9.6 vCPU-hours and 6 s of an H100.", "Its runs, timed or not, include those on its pure end members."]}}